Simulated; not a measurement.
{"formula": "InAs", "space_group": "P6_3mc", "property": "point defect", "of": {"defect": "Ge on As's site"}, "method": {"name": "r²SCAN+rVV10 supercell at one k-point, searched from several starting structures in PBEsol, corrected for its size, and set against HSE06's band edges", "program": "VASP 6.6.1, with our DFT code for the band edges and the permittivity, and pydefect 0.10.1 for the correction", "known_error": "Twenty-four acceptors' levels were 0.26 eV from measured ones on average, and mostly too deep; formation energies were 0.5 eV off for Schottky and Frenkel pairs, nearly all in halides, and a like calculation of neutral oxygen vacancies was 0.8 eV off."}, "notes": ["Only the nearest neighbours are listed, so longer bonds may be left out."], "caution": "Some of these results are doubtful; see the notes after them.", "structure": {"cell": {"a": 4.291, "c": 7.054}, "sites": [["In", "2b", "1/3", "2/3", 0], ["As", "2b", "1/3", "2/3", 0.3743]], "relaxed_in": "r²SCAN+rVV10", "starting_structure": "a calculated one from the Open Quantum Materials Database"}, "values": {"host_band_gap_eV": 0.47, "stable_charges": [0, -1], "transition_levels": [{"charges": "0/-1", "above_valence_band_eV": 0.04, "below_conduction_band_eV": 0.43, "kind": "shallow acceptor"}], "formation_energy_with_fermi_level_at_valence_band_top_eV": {"0": 0.93, "-1": 0.97}, "formation_energy_with_fermi_level_in_mid_gap_eV": 0.73, "growth_for_these_energies": {"favours_the_defect": "most", "chemical_potentials_from_elements_at_0_K_eV": {"Ge": 0.0, "As": -0.71}, "in_equilibrium_with": ["elemental Ge", "elemental In"]}}, "measured": ["Measured on InAs (F-43m): defect level above the valence band 14 meV (for Ge, acceptor, As site).", "Measured on InAs (F-43m): defect level above the valence band 0.014 eV (for Ge, acceptor)."], "ground_state": {"method": "r²SCAN+rVV10", "program": "our DFT code", "energy_above_hull_meV_per_atom": 7, "magnetic_order": "none"}, "notes_on_the_results": {"notes": ["Charges from +1 to −1 were calculated, in a supercell of 48 atoms whose images lie 11.1 Å apart. There, at one mean-value k-point, away from Γ, VASP relaxed six defect structures with PBEsol, and then, with r²SCAN+rVV10, the best at each charge that the defect held. A relaxation stops, often at its first step in the second functional, once it is predicted to gain under 4 meV more in the first or 8 meV in the second, and that gain is counted. One that runs out of steps may have up to 50 meV left. The size correction (after Kumagai and Oba) uses a static permittivity of 13.1 to 14.5 by axis, from our DFT code's perturbation theory with r²SCAN. That functional gives this crystal a direct gap of only 0.21 eV, so the permittivity is a rough one, from a coarse k-mesh that avoids the points of high symmetry.", "Aligned by the mean electrostatic potential, HSE06's valence-band top lies 0.14 eV below r²SCAN+rVV10's, and its conduction-band bottom 0.15 eV above r²SCAN+rVV10's, whose gap is 0.18 eV with the supercell's settings. Unless it is said below, a deep level stays put while those edges move, so its depth changes by that edge's shift.", "The level (0/−1) is shallow: no deeper state of its hole was found by a search that began in PBEsol, and a hydrogen-like model with a calculated band mass of 0.57 free-electron masses binds it by roughly 0.042 eV.", "At a charge of −1, it has 4 In at 2.58 Å, where As had 4 In at 2.63 Å.", "With the Fermi level at the valence-band top, the formation energy is 1.19 eV at a charge of +1. By these runs that charge is never stable, and in a larger cell the defect may not keep it.", "The remaining notes are on the crystal's structure and ground state.", "The crystal lies 7 meV per atom above another structure of this formula, a measured one (COD 1537448) in space group F-43m.", "In r²SCAN+rVV10, a gap as narrow as this crystal's is often half the real one, or less."]}, "run_times": {"this_property": ["Our DFT code, r²SCAN single point, 2 runs (4 atoms): 6 s (108 k-points) and 10 s (486 k-points) on 4 vCPUs (Intel Xeon).", "Our DFT code, r²SCAN single point with band energies, 3 runs (4 atoms): from 6 s (245 k-points, bands at 3 k-points) to 14 s (245 k-points, bands at 112 k-points) on 4 vCPUs, summing to 28 s.", "Our DFT code, HSE06 single point (4 atoms, 196 k-points): 16 s on 16 vCPUs (AMD EPYC).", "Our DFT code, HSE06 single point with band energies (4 atoms, 196 k-points, bands at 3 k-points): 43 s on 16 vCPUs (AMD EPYC).", "Our DFT code, r²SCAN DFPT permittivity and Born charges with their ground state (4 atoms, 75 k-points): 95 s on 4 vCPUs (AMD EPYC).", "Our DFT code, r²SCAN DFPT Γ-point phonons with their ground state (4 atoms, 75 k-points): 3.8 min on 4 vCPUs (AMD EPYC).", "pydefect, finite-size charge corrections, 6 runs: 2 s each on 4 vCPUs (Intel Xeon), summing to 12 s.", "Its runs, timed or not, include those on the perfect crystal, and any on an element, but not those behind its hull of competing phases."]}}